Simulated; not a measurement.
{"formula": "TiS3", "space_group": "P2_1/m", "property": "orbital make-up of the electronic states", "method": {"name": "r²SCAN+rVV10, with Löwdin's projections of the states", "program": "our DFT code", "known_error": "In our tests on 61 crystals, our DFT code and VASP agreed within 0.05 eV on a centre and 1 point on a share nine times in ten, but another choice of orbitals often changes a share by 10 to 60% of itself, and typically moves a centre by 0.1 eV, or by 0.3 for an early metal's d and 0.7 for a metal's p."}, "notes": ["Our DFT code projects the states on free atoms' orbitals, made orthogonal by Löwdin's method, and our own script averages over energy, so counts and shares are approximate.", "A shell's centre is the mean energy of the middle 80% of its filled states, over all its element's atoms, and its marks are the means around their 10% and 90% points. Its count includes its share of the bonds, so a formally empty shell has one too.", "Energies are from the valence-band top, and states are counted down to −17 eV. A shell may have gaps between its marks, so its centre is a mean and needn't be a level. Weight in a distant band can pull a mark far out, and the centre too.", "The shares of the highest filled and the lowest empty state are means over any states that are degenerate with them. Those within 0.3 eV can differ, since a flatter band nearby can outweigh that state.", "The rest of the states lies in shells that aren't named, such as most elements' outer s, or in no orbital, as between the atoms. Most metals' empty p shells aren't projected on, so their neighbours' counts and shares take in part of that weight."], "caution": "The crystal's structure or ground state is in some doubt; see the notes after the results.", "values": {"filled_shells": {"Ti 3d": {"electrons_per_atom": 2.7, "centre_eV": -2.69, "lower_mark_eV": -8.1, "upper_mark_eV": -0.9}, "S 3p": {"electrons_per_atom": 4.4, "centre_eV": -3.44, "lower_mark_eV": -6.6, "upper_mark_eV": -1.1}}, "shares_within_0.3_eV_of_the_valence_band_top_percent": {"S 3p": 72, "Ti 3d": 27, "the rest": 2}, "shares_within_0.3_eV_of_the_conduction_band_bottom_percent": {"Ti 3d": 81, "S 3p": 11, "the rest": 9}, "shares_of_the_highest_filled_state_percent": {"S 3p": 70, "Ti 3d": 28, "the rest": 1}, "shares_of_the_lowest_empty_state_percent": {"Ti 3d": 82, "S 3p": 9, "the rest": 9}}, "structure": {"cell": {"a": 4.996, "b": 3.402, "c": 8.818, "beta": 97.44}, "sites": [["Ti", "2e", 0.2155, 0.25, 0.3476], ["S", "2e", 0.0293, 0.25, 0.822], ["S", "2e", 0.6227, 0.25, 0.8254], ["S", "2e", 0.7381, 0.25, 0.4498]], "relaxed_in": "r²SCAN+rVV10", "starting_structure": "a measured one from the Crystallography Open Database"}, "ground_state": {"method": "r²SCAN+rVV10", "program": "our DFT code", "energy_above_hull_meV_per_atom": 0, "magnetic_order": "none"}, "notes_on_the_results": {"notes": ["The remaining notes are on the crystal's structure and ground state.", "Learned potentials relaxed some other structures of this formula and put them higher, and DFT didn't calculate them, so one may still be lower.", "In r²SCAN+rVV10, a gap as narrow as this crystal's is often half the real one, or less."]}, "run_times": {"this_property": ["Our DFT code, r²SCAN+rVV10 single point with density of states (8 atoms, 216 k-points, 1,232-point k-mesh for the density of states): 18 s on 16 vCPUs (AMD EPYC)."]}}